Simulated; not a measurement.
{"material": "Sc₃RuC₄ on GaN(10-10)", "family": "contacts to nitride semiconductors", "design": {"semiconductor": "GaN", "face": "(10-10)", "contact": "Sc3RuC4"}, "name": "Sc₃RuC₄ on GaN(10-10)", "semiconductor": "GaN", "semiconductor_face": "(10-10)", "contact": "Sc3RuC4", "contact_structure": "relaxed from COD 4302610", "contact_space_group": "Immm", "spin": "none, so any magnetic order is left out", "terminating_element": null, "segregated_element": null, "method": "Periodic cells of alternating semiconductor and contact, each with two interfaces and its own orientation of the contact, which takes the strain. The learned potential PET-MAD chose each cell's endings and arrangement. Our DFT code then relaxed all but the semiconductor's middle in r²SCAN (PAW, 480 eV). A barrier joins r²SCAN's Fermi level to the bulk's HSE06 band edges through the electrostatic potential in that middle, with spin–orbit coupling in the valence edge. It and the interface energy are means of the cell's two interfaces. The interface energy is against the bulk semiconductor and the strained contact, whose strain energy is the learned potential's, at the chemical potentials given, which are in the middle of any range that is left free, and against the pure element for any added atoms. That with no reservoir has each cell at the potentials that favour it least, of those that the two crystals allow. A relaxation has settled once its forces are under 0.12 eV/Å and the next step promises under 0.03 eV, or once they are under 0.35 eV/Å and two steps have gained under 0.03 eV.", "check_against_measurements": {"summary": "This method failed its comparison with measurements on such contacts. Against published electron barriers of 13 contacts on GaN and AlN, it was 1.16 eV off (root mean square), though studies of n-type and p-type layers differ by more than that among themselves. Within one study, the difference between two contacts was 1.00 eV off, which is worse than the 0.42 eV of predicting none. AlGaN₂, BN, most compounds and interface energies are unchecked. That comparison came before the search was made to favour stoichiometric faces, and a rerun of most of its cases was still worse than predicting none. The calculated gaps of GaN and AlN are 3.15 and 5.61 eV, against a measured 3.43 (Liu et al., MRS Proceedings) and 6.02 (Physical Review B 82, 075208, 2010). So these values are this method's, and aren't known to be a real contact's.", "properties": {}}, "notes": ["with one cell, the barrier is that of the arrangement found, and another search could give a different one", "every interface is clean and at 0 K; the search lets the outer 3 to 4 Å of each crystal mix, which for a reactive metal can take up most or all of the contact, as that may be only 11 Å thick", "the search is short and can miss the lowest arrangement, and the barriers have no image lowering or band bending", "the k-mesh is shifted to leave out the zone's centre, so states at a band's very edge aren't sampled; a negative barrier means that the Fermi level lies in the band, and its size is rough", "VASP supplied the band edges' small steps from the k-mesh to the true extrema, and the spin–orbit shift", "in choosing the cells, any more or less N than a stoichiometric face has was priced at whichever end of the semiconductor's range of chemical potentials favours it least"], "electron_barrier_eV": 1.08, "hole_barrier_eV": 2.08, "hse06_band_gap_eV": 3.15, "interface_energy_J_per_m2": 0.99, "interface_energy_with_no_reservoir_J_per_m2": 2.05, "values_are": "means over the cells", "cells_without_a_result": 0, "barrier_standard_error_eV": 0.27, "barrier_standard_error_is": "from the 0.27 eV by which such a contact's cells usually scatter", "chemical_potentials_against_the_elements_eV": {"Ga": -0.65, "N": -0.65, "Sc": -0.59, "Ru": -1.76, "C": -0.44}, "cells": [{"contact_face": "(011)", "contact_strains_percent": [4.5, -3.1], "area_angstrom2": 66.2, "formula": "C31Ga62N64Ru6Sc27", "electron_barrier_eV": 1.08, "hole_barrier_eV": 2.08, "interface_energy_J_per_m2": 0.99, "rough_electron_barriers_at_the_semiconductors_upper_and_lower_faces_from_the_field_in_its_middle_eV": [0.9, 1.25], "k_mesh": [4, 4, 1], "largest_force_eV_per_angstrom": 0.159, "relaxation_settled": true, "thickest_mixed_layer_angstrom": 0.0, "contact_atoms": 64, "contact_atoms_over_3.6_angstrom_from_the_semiconductors": 39, "structure_from_the_learned_potential": {"lattice_angstrom": [[6.377, 5.194, 0.0], [-6.377, 5.194, 0.0], [-4.623, -0.713, 34.007]], "species": ["Sc", "Sc", "Sc", "C", "C", "C", "C", "C", "C", "C", "C", "Sc", "Sc", "C", "Sc", "Sc", "Sc", "Sc", "N", "Ga", "N", "N", "Ga", "N", "Ga", "N", "N", "Ga", "N", "Ga", "N", "Ga", "Ga", "Ga", "N", "Ga", "Ga", "N", "N", "Ga", "N", "N", "N", "N", "N", "Ga", "Ga", "Ga", "Ga", "Ga", "N", "Ga", "N", "Ga", "N", "Ga", "N", "Ga", "N", "Ga", "N", "Ga", "N", "Ga", "N", "Ga", "N", "Ga", "N", "Ga", "N", "Ga", "N", "Ga", "N", "Ga", "N", "Ga", "N", "Ga", "N", "Ga", "N", "Ga", "N", "Ga", "N", "Ga", "N", "Ga", "N", "Ga", "N", "Ga", "N", "Ga", "N", "Ga", "N", "Ga", "N", "Ga", "N", "Ga", "N", "Ga", "N", "Ga", "N", "Ga", "N", "Ga", "N", "Ga", "Ga", "Ga", "Ga", "N", "N", "N", "N", "N", "Ga", "N", "N", "Ga", "Ga", "N", "Ga", "Ga", "Ga", "N", "Ga", "N", "Ga", "N", "N", "N", "Ga", "Ga", "Ga", "N", "N", "N", "Sc", "Sc", "Sc", "C", "Sc", "Sc", "C", "C", "Sc", "C", "C", "C", "C", "C", "Sc", "Sc", "C", "C", "Sc", "Ru", "Ru", "Ru", "Sc", "Sc", "Sc", "C", "C", "C", "C", "C", "C", "Sc", "Sc", "Sc", "C", "C", "C", "C", "C", "C", "Sc", "Sc", "Sc", "Ru", "Ru", "Ru"], "cartesian_positions_angstrom": [[-4.321, 5.223, -14.04], [1.841, 3.548, -14.061], [1.936, 6.826, -14.039], [-1.872, 8.698, -14.052], [4.394, 6.781, -14.054], [-1.969, 5.189, -13.738], [0.9, 8.67, -13.085], [0.82, 1.731, -13.019], [-2.598, 8.258, -13.056], [0.779, 5.215, -12.777], [3.89, 7.078, -12.853], [5.731, 5.201, -12.706], [-0.666, 7.035, -12.53], [-2.449, 5.283, -12.421], [-0.685, 3.362, -12.405], [-3.728, 3.36, -11.737], [-3.87, 7.128, -11.637], [1.582, 5.187, -10.578], [-1.609, 3.25, -10.228], [-1.648, 5.186, -10.2], [-1.574, 8.346, -10.182], [1.629, 3.154, -10.149], [4.751, 5.092, -10.058], [1.649, 8.381, -9.938], [-4.883, 5.081, -9.843], [-0.04, 5.807, -9.318], [-3.224, 5.87, -9.269], [-0.005, 2.614, -9.256], [3.196, 5.8, -9.223], [-0.022, 7.738, -9.189], [-0.071, 0.641, -9.149], [-3.15, 7.861, -9.109], [3.294, 7.722, -9.106], [0.001, 5.18, -7.424], [-0.002, 3.223, -7.4], [3.168, 5.2, -7.351], [-3.174, 5.188, -7.332], [-0.009, 8.414, -7.354], [-3.158, 3.238, -7.329], [-0.032, 10.367, -7.28], [3.196, 3.244, -7.309], [-1.578, 5.829, -6.464], [1.57, 5.834, -6.466], [-4.78, 5.83, -6.45], [4.76, 5.838, -6.419], [1.579, 2.598, -6.436], [1.594, 7.789, -6.435], [-1.568, 2.6, -6.412], [-1.583, 7.782, -6.408], [1.59, 5.196, -4.6], [1.59, 3.238, -4.611], [-1.589, 5.196, -4.594], [-1.589, 3.244, -4.597], [4.777, 5.192, -4.576], [-1.593, 8.431, -4.594], [-4.78, 5.193, -4.584], [1.595, 8.431, -4.609], [0.0, 2.599, -3.682], [0.0, 0.642, -3.682], [-3.188, 2.599, -3.682], [3.188, 5.836, -3.682], [3.188, 2.599, -3.682], [-3.188, 5.836, -3.682], [0.0, 7.792, -3.682], [0.0, 5.836, -3.682], [3.188, 5.196, -1.841], [3.188, 3.239, -1.841], [0.0, 5.196, -1.841], [0.0, 3.239, -1.841], [0.0, 0.002, -1.841], [0.0, 8.433, -1.841], [-3.188, 5.196, -1.841], [-3.188, 3.239, -1.841], [1.594, 2.599, -0.92], [-4.783, 5.836, -0.92], [-1.594, 2.599, -0.92], [4.783, 5.836, -0.92], [-1.594, 7.792, -0.92], [-1.594, 5.836, -0.92], [1.594, 7.792, -0.92], [1.594, 5.836, -0.92], [4.783, 5.196, 0.92], [-1.594, 8.433, 0.92], [1.594, 5.196, 0.92], [1.594, 3.239, 0.92], [-4.783, 5.196, 0.92], [1.594, 8.433, 0.92], [-1.594, 5.196, 0.92], [-1.594, 3.239, 0.92], [3.188, 2.599, 1.841], [-3.188, 5.836, 1.841], [0.0, 2.599, 1.841], [0.0, 0.642, 1.841], [0.0, 7.792, 1.841], [0.0, 5.836, 1.841], [-3.188, 2.599, 1.841], [3.188, 5.836, 1.841], [0.0, 0.002, 3.682], [0.0, 8.433, 3.682], [3.188, 5.196, 3.682], [3.188, 3.239, 3.682], [-3.188, 5.196, 3.682], [-3.188, 3.239, 3.682], [0.0, 5.196, 3.682], [0.0, 3.239, 3.682], [-1.594, 7.797, 4.603], [-1.6, 5.843, 4.602], [1.599, 2.602, 4.592], [-4.778, 5.837, 4.607], [1.592, 7.794, 4.59], [1.593, 5.838, 4.607], [-1.592, 2.598, 4.577], [4.78, 5.834, 4.596], [4.765, 5.185, 6.411], [-1.616, 5.201, 6.42], [-4.761, 5.196, 6.429], [1.594, 5.202, 6.432], [-1.584, 3.246, 6.412], [1.613, 3.246, 6.447], [1.593, 8.433, 6.452], [-1.597, 8.425, 6.48], [-0.004, 0.654, 7.294], [3.213, 7.786, 7.308], [-0.027, 5.848, 7.338], [3.191, 5.829, 7.357], [0.011, 2.614, 7.326], [0.012, 7.798, 7.374], [-3.188, 5.828, 7.404], [-3.201, 7.785, 7.404], [6.353, 5.269, 9.083], [-0.068, 5.137, 9.111], [-3.108, 3.234, 9.149], [3.18, 5.17, 9.189], [-0.021, 3.214, 9.171], [-3.187, 5.202, 9.257], [3.188, 3.228, 9.285], [0.07, 8.47, 9.315], [1.532, 5.777, 10.03], [1.775, 7.721, 10.046], [-1.55, 2.496, 10.082], [-1.583, 7.828, 10.108], [4.771, 5.715, 10.18], [-4.817, 5.763, 10.189], [-1.58, 5.882, 10.243], [1.539, 2.645, 10.54], [0.467, 9.754, 11.598], [0.274, 6.162, 11.697], [2.055, 7.959, 12.179], [-2.73, 6.068, 12.341], [3.703, 4.691, 12.45], [-1.017, 8.03, 12.383], [2.222, 2.78, 12.76], [-2.09, 2.796, 12.795], [-4.043, 4.088, 12.876], [2.304, 6.652, 12.889], [-0.829, 5.013, 13.137], [5.682, 5.67, 13.098], [-1.522, 7.961, 13.649], [1.126, 4.41, 14.059], [1.178, 1.099, 14.096], [5.047, 6.244, 14.125], [-1.237, 4.319, 14.228], [0.888, 7.985, 14.146], [3.122, 6.471, 14.907], [3.221, 2.746, 14.772], [-3.28, 4.235, 14.958], [-1.17, 6.146, 15.606], [-1.063, 2.73, 15.791], [5.227, 4.545, 15.688], [1.163, 6.29, 15.758], [1.254, 2.727, 15.769], [-5.232, 4.44, 15.849], [4.1, 6.21, 16.899], [-2.249, 7.933, 16.817], [-2.346, 4.478, 16.887], [-3.973, 6.194, 17.005], [2.364, 7.939, 17.087], [2.428, 4.507, 16.906], [0.774, 2.759, 17.114], [0.656, 9.687, 17.191], [0.671, 6.176, 17.082], [-2.728, 7.986, 18.146], [-2.812, 4.485, 18.242], [3.627, 6.182, 18.231], [-0.445, 7.925, 18.368], [-0.493, 4.499, 18.243], [-0.442, 1.018, 18.383], [1.662, 6.04, 19.052], [1.703, 2.888, 19.03], [-4.792, 4.504, 19.233]]}, "structure_relaxed_in_r2scan": {"lattice_angstrom": [[6.377, 5.194, 0.0], [-6.377, 5.194, 0.0], [-4.764, -0.98, 34.108]], "species": ["Sc", "Sc", "Sc", "C", "C", "C", "C", "C", "C", "C", "C", "Sc", "Sc", "C", "Sc", "Sc", "Sc", "Sc", "N", "Ga", "N", "N", "Ga", "N", "Ga", "N", "N", "Ga", "N", "Ga", "N", "Ga", "Ga", "Ga", "N", "Ga", "Ga", "N", "N", "Ga", "N", "N", "N", "N", "N", "Ga", "Ga", "Ga", "Ga", "Ga", "N", "Ga", "N", "Ga", "N", "Ga", "N", "Ga", "N", "Ga", "N", "Ga", "N", "Ga", "N", "Ga", "N", "Ga", "N", "Ga", "N", "Ga", "N", "Ga", "N", "Ga", "N", "Ga", "N", "Ga", "N", "Ga", "N", "Ga", "N", "Ga", "N", "Ga", "N", "Ga", "N", "Ga", "N", "Ga", "N", "Ga", "N", "Ga", "N", "Ga", "N", "Ga", "N", "Ga", "N", "Ga", "N", "Ga", "N", "Ga", "N", "Ga", "N", "Ga", "Ga", "Ga", "Ga", "N", "N", "N", "N", "N", "Ga", "N", "N", "Ga", "Ga", "N", "Ga", "Ga", "Ga", "N", "Ga", "N", "Ga", "N", "N", "N", "Ga", "Ga", "Ga", "N", "N", "N", "Sc", "Sc", "Sc", "C", "Sc", "Sc", "C", "C", "Sc", "C", "C", "C", "C", "C", "Sc", "Sc", "C", "C", "Sc", "Ru", "Ru", "Ru", "Sc", "Sc", "Sc", "C", "C", "C", "C", "C", "C", "Sc", "Sc", "Sc", "C", "C", "C", "C", "C", "C", "Sc", "Sc", "Sc", "Ru", "Ru", "Ru"], "cartesian_positions_angstrom": [[-4.303, 5.422, -14.187], [1.894, 3.816, -14.068], [1.885, 7.051, -14.09], [-1.732, 8.849, -13.997], [4.653, 7.182, -14.024], [-1.901, 5.423, -13.94], [0.936, 8.851, -13.148], [0.905, 2.002, -13.132], [-2.552, 8.538, -13.055], [0.794, 5.43, -12.782], [3.857, 7.379, -13.029], [5.944, 5.429, -12.718], [-0.632, 7.247, -12.379], [-2.456, 5.471, -12.693], [-0.618, 3.617, -12.392], [-3.799, 3.637, -11.759], [-3.889, 7.188, -11.683], [1.613, 5.261, -10.527], [-1.602, 3.318, -10.277], [-1.642, 5.234, -10.031], [-1.569, 8.267, -10.229], [1.622, 3.208, -10.16], [4.785, 5.132, -10.227], [1.624, 8.367, -10.008], [-4.988, 5.214, -10.06], [0.002, 5.822, -9.248], [-3.248, 5.883, -9.2], [-0.01, 2.614, -9.264], [3.226, 5.803, -9.229], [-0.01, 7.776, -9.181], [-0.102, 0.662, -9.081], [-3.142, 7.862, -9.126], [3.266, 7.739, -9.172], [0.014, 5.19, -7.39], [-0.005, 3.242, -7.391], [3.192, 5.214, -7.38], [-3.202, 5.194, -7.353], [-0.008, 8.432, -7.338], [-3.161, 3.239, -7.354], [-0.033, 10.389, -7.297], [3.2, 3.26, -7.315], [-1.59, 5.83, -6.452], [1.592, 5.842, -6.454], [-4.784, 5.838, -6.425], [4.758, 5.846, -6.4], [1.582, 2.602, -6.449], [1.6, 7.794, -6.449], [-1.577, 2.602, -6.43], [-1.586, 7.784, -6.418], [1.594, 5.198, -4.61], [1.591, 3.241, -4.605], [-1.592, 5.196, -4.605], [-1.59, 3.244, -4.592], [4.776, 5.193, -4.585], [-1.594, 8.431, -4.585], [-4.781, 5.194, -4.592], [1.597, 8.431, -4.602], [0.0, 2.599, -3.682], [0.0, 0.642, -3.682], [-3.188, 2.599, -3.682], [3.188, 5.836, -3.682], [3.188, 2.599, -3.682], [-3.188, 5.836, -3.682], [0.0, 7.792, -3.682], [0.0, 5.836, -3.682], [3.188, 5.196, -1.841], [3.188, 3.239, -1.841], [0.0, 5.196, -1.841], [0.0, 3.239, -1.841], [0.0, 0.002, -1.841], [0.0, 8.433, -1.841], [-3.188, 5.196, -1.841], [-3.188, 3.239, -1.841], [1.594, 2.599, -0.92], [-4.783, 5.836, -0.92], [-1.594, 2.599, -0.92], [4.783, 5.836, -0.92], [-1.594, 7.792, -0.92], [-1.594, 5.836, -0.92], [1.594, 7.792, -0.92], [1.594, 5.836, -0.92], [4.783, 5.196, 0.92], [-1.594, 8.433, 0.92], [1.594, 5.196, 0.92], [1.594, 3.239, 0.92], [-4.783, 5.196, 0.92], [1.594, 8.433, 0.92], [-1.594, 5.196, 0.92], [-1.594, 3.239, 0.92], [3.188, 2.599, 1.841], [-3.188, 5.836, 1.841], [0.0, 2.599, 1.841], [0.0, 0.642, 1.841], [0.0, 7.792, 1.841], [0.0, 5.836, 1.841], [-3.188, 2.599, 1.841], [3.188, 5.836, 1.841], [0.0, 0.002, 3.682], [0.0, 8.433, 3.682], [3.188, 5.196, 3.682], [3.188, 3.239, 3.682], [-3.188, 5.196, 3.682], [-3.188, 3.239, 3.682], [0.0, 5.196, 3.682], [0.0, 3.239, 3.682], [-1.595, 7.796, 4.611], [-1.599, 5.844, 4.593], [1.598, 2.601, 4.6], [-4.778, 5.837, 4.6], [1.592, 7.792, 4.6], [1.592, 5.838, 4.601], [-1.592, 2.596, 4.584], [4.78, 5.833, 4.589], [4.763, 5.185, 6.418], [-1.614, 5.201, 6.422], [-4.762, 5.191, 6.432], [1.593, 5.2, 6.44], [-1.584, 3.248, 6.404], [1.607, 3.246, 6.439], [1.598, 8.43, 6.451], [-1.595, 8.425, 6.477], [-0.004, 0.657, 7.279], [3.226, 7.786, 7.331], [-0.028, 5.847, 7.334], [3.19, 5.831, 7.351], [0.003, 2.614, 7.341], [0.013, 7.796, 7.382], [-3.187, 5.83, 7.391], [-3.21, 7.783, 7.403], [6.346, 5.288, 9.08], [-0.073, 5.124, 9.122], [-3.093, 3.233, 9.15], [3.186, 5.166, 9.2], [-0.023, 3.206, 9.16], [-3.196, 5.192, 9.254], [3.158, 3.22, 9.258], [0.077, 8.471, 9.294], [1.525, 5.772, 10.019], [1.791, 7.699, 10.026], [-1.533, 2.539, 10.233], [-1.602, 7.85, 10.082], [4.782, 5.673, 10.174], [-4.813, 5.77, 10.168], [-1.593, 5.91, 10.241], [1.516, 2.63, 10.543], [0.439, 9.677, 11.554], [0.283, 6.195, 11.709], [2.072, 7.934, 12.187], [-2.719, 6.029, 12.288], [3.75, 4.591, 12.437], [-0.89, 8.113, 12.582], [2.284, 2.742, 12.763], [-2.142, 2.768, 12.856], [-4.062, 4.071, 12.865], [2.283, 6.615, 12.886], [-0.823, 5.027, 13.119], [5.726, 5.641, 13.043], [-1.431, 7.93, 13.838], [1.093, 4.382, 14.04], [1.208, 1.023, 14.086], [5.074, 6.166, 14.068], [-1.208, 4.298, 14.211], [0.916, 7.956, 14.173], [3.128, 6.358, 14.898], [3.13, 2.755, 14.758], [-3.265, 4.249, 14.936], [-1.173, 6.176, 15.545], [-1.117, 2.693, 15.749], [5.218, 4.477, 15.681], [1.156, 6.214, 15.747], [1.208, 2.642, 15.796], [-5.245, 4.466, 15.845], [4.058, 6.157, 16.899], [-2.311, 7.908, 16.828], [-2.316, 4.452, 16.906], [-3.967, 6.158, 17.008], [2.36, 7.951, 17.071], [2.405, 4.443, 16.954], [0.726, 2.731, 17.107], [0.662, 9.657, 17.19], [0.676, 6.162, 17.064], [-2.794, 7.894, 18.177], [-2.762, 4.452, 18.271], [3.585, 6.19, 18.233], [-0.523, 7.935, 18.301], [-0.458, 4.481, 18.225], [-0.507, 0.945, 18.389], [1.565, 6.2, 19.048], [1.562, 2.714, 19.069], [-4.83, 4.444, 19.23]]}}], "notes_on_the_results": {"notes": ["the search could add or remove atoms at the chemical potentials given, as if from a reservoir, and the interface energy includes what that gained; had the two crystals been their only source, with pure elements left over, the same cells would give 2.05 J/m², or less if those elements reacted in turn"]}, "run_times": ["structure search with the learned potential PET-MAD (190 atoms): 811 s on 16 vCPUs (Intel Xeon).", "r²SCAN relaxation in our DFT code (190 atoms): 749 s on 16 vCPUs (Intel Xeon).", "r²SCAN single point in our DFT code (190 atoms): 1,504 s on 16 vCPUs (Intel Xeon)."]}